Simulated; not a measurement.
{"formula": "BiPdTe", "space_group": "P2_13", "property": "Raman spectrum", "method": {"name": "harmonic modes at Γ, from force constants by displacements in r²SCAN+rVV10", "program": "The DFT code, with our own scripts for the modes and their symmetries", "known_error": "In our tests on 8 metals, half of 23 measured Raman lines were met within 2.1%, but three were 13 to 15% off."}, "notes": ["Only a few kinds of bond are examined in naming a mode's motion, so it may also stretch others.", "The lines' areas aren't calculated.", "The k-points can move a metal's low modes far: in our tests a denser mesh raised one by half in one metal, and made a large imaginary one real in another.", "The vibrations are calculated without spin–orbit coupling, which can shift them with such heavy atoms."], "caution": "Some of these results are doubtful; see the notes after them.", "values": {"lines_allowed_by_symmetry": 14, "strongest_line_cm-1": null, "strongest_line_percent_of_area": null, "strongest_line_efficiency_1e-9_per_cm_per_sr": null, "total_efficiency_1e-9_per_cm_per_sr": null, "lines": [{"frequency_cm-1": 51, "symmetry": "T", "kinetic_energy_and_motion": "Bi 56%, Te 28%, Pd 16%"}, {"frequency_cm-1": 56, "symmetry": "A", "kinetic_energy_and_motion": "Bi 66%, Te 27%"}, {"frequency_cm-1": 65, "symmetry": "E", "kinetic_energy_and_motion": "Bi 60%, Pd 27%"}, {"frequency_cm-1": 81, "symmetry": "T", "kinetic_energy_and_motion": "Bi 66%, Pd 23%"}, {"frequency_cm-1": 102, "symmetry": "E", "kinetic_energy_and_motion": "Te 61%, Bi 30%"}, {"frequency_cm-1": 103, "symmetry": "T", "kinetic_energy_and_motion": "Te 54%, Bi 34%"}, {"frequency_cm-1": 121, "symmetry": "A", "kinetic_energy_and_motion": "Te 44%, Bi 33%, Pd 23%"}, {"frequency_cm-1": 123, "symmetry": "T", "kinetic_energy_and_motion": "Te 47%, Bi 40%"}, {"frequency_cm-1": 133, "symmetry": "T", "kinetic_energy_and_motion": "Te 42%, Bi 37%, Pd 21%"}, {"frequency_cm-1": 136, "symmetry": "A", "kinetic_energy_and_motion": "Pd 70%, Te 29%"}, {"frequency_cm-1": 140, "symmetry": "T", "kinetic_energy_and_motion": "Pd 68%, Te 30%; stretches Pd–Te and Pd–Bi"}, {"frequency_cm-1": 155, "symmetry": "T", "kinetic_energy_and_motion": "Pd 61%, Te 34%; stretches Pd–Te"}, {"frequency_cm-1": 158, "symmetry": "E", "kinetic_energy_and_motion": "Pd 64%, Te 26%; stretches Pd–Te and Pd–Bi"}, {"frequency_cm-1": 162, "symmetry": "T", "kinetic_energy_and_motion": "Pd 62%, Te 26%; stretches Pd–Te and Pd–Bi"}], "optical_modes_by_where_symmetry_allows_them": {"Raman": "3A + 3E", "Raman and infrared": "8T"}}, "structure": {"cell": {"a": 6.688}, "sites": [["Bi", "4a", 0.3688, 0.3688, 0.3688], ["Pd", "4a", 0.0038, 0.0038, 0.0038], ["Te", "4a", 0.626, 0.626, 0.626]], "relaxed_in": "r²SCAN+rVV10", "starting_structure": "a calculated one from the Materials Project"}, "ground_state": {"method": "r²SCAN+rVV10", "program": "dft", "energy_above_hull_meV_per_atom": 0, "magnetic_order": "none"}, "notes_on_the_results": {"notes": ["In r²SCAN+rVV10 the crystal has no gap, so any laser would be in resonance.", "A separate calculation of its harmonic spectrum, by frozen waves, found no imaginary mode at its own wavevectors."]}, "run_times": {"this_property": ["r²SCAN+rVV10 finite-difference Γ-point phonons with their ground state (12 atoms, 432 k-points): 13 min on 16 vCPUs (Intel Xeon)."]}}